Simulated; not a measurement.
{"formula": "Eu3TaAs3O", "space_group": "Pnma", "property": "plasma frequency and Fermi velocity", "method": {"name": "r²SCAN+rVV10", "program": "The DFT code and BoltzTraP2 26.3.1", "known_error": "In our tests on 28 metals, its plasma frequencies missed the measured ones by 13% in the median and were mostly too high, most of all in the magnets Fe and FeSn, at 1.7 and 2.6 times the measured."}, "notes": ["BoltzTraP2 interpolated the bands from 340 irreducible k-points. The sums over the Fermi surface are at 300 K, without spin–orbit coupling. The plasma frequency is Drude's, unscreened. All electrons are taken to have one mean free path λ, which isn't calculated. Correlations that make electrons heavier are left out.", "These are the figures of the magnetic order that is given, and can change much with that order.", "The remaining notes are on the crystal's structure and ground state.", "r²SCAN can make the volume of a compound of divalent Eu 5% too small."], "caution": "Some of these results are doubtful; see the notes after them.", "structure": {"cell": {"a": 6.182, "b": 10.509, "c": 12.526}, "sites": [["Eu", "4c", 0.2343, 0.25, 0.128], ["Eu", "8d", 0.25, 0.5408, 0.3739], ["Ta", "4c", 0.1608, 0.25, 0.5532], ["As", "4c", 0.2373, 0.25, 0.3626], ["As", "8d", 0.2409, 0.5399, 0.1259], ["O", "4c", 0.3552, 0.25, 0.9414]], "relaxed_in": "r²SCAN+rVV10", "starting_structure": "a measured one from the Crystallography Open Database"}, "values": {"plasma_frequency_eV": 0.38, "rms_fermi_velocity_1e5_m_per_s": 1.17, "resistivity_times_mean_free_path_1e-16_ohm_m2": 470, "lowest_plasma_frequency_eV": 0.34, "highest_plasma_frequency_eV": 0.44, "resistivity_times_mean_free_path_along_best_axis_1e-16_ohm_m2": 357, "resistivity_times_mean_free_path_along_worst_axis_1e-16_ohm_m2": 564, "spin_polarisation_of_current_percent": 100}, "ground_state": {"method": "r²SCAN+rVV10", "program": "dft", "energy_above_hull_meV_per_atom": 0, "magnetic_order": "ferromagnetic"}, "notes_on_the_results": {"notes": ["The plasma frequency is 0.44 eV along a, 0.36 along b and 0.34 along c, with a root mean square of 0.38.", "The resistivity times λ is 357 × 10⁻¹⁶ Ω m² along a, 553 along b and 564 along c, with a harmonic mean of 470.", "The mean plasma frequency is 0.38 eV for the majority spin and 0.02 eV for the minority spin, which add in squares. In these sums the two spins have 0.10 and 0.00 states per eV and atom. With one relaxation time, the current's spin polarisation is 100%, in favour of the majority spin.", "r²SCAN+rVV10 puts europium's filled 4f states too high, so the real crystal may be a semiconductor, with no Fermi surface.", "In this method it has few carriers, whose number rests on a slight overlap of the bands, so these figures are only rough.", "The remaining notes are on the crystal's structure and ground state.", "Its volume ends 5% smaller than in the measured structure from which it began, which is beyond the usual error.", "r²SCAN puts europium's filled 4f states too high, which often closes a gap, and then makes its magnetic order unreliable. In that functional the crystal's electrons nearly fill whole bands, so the real one may well be a semiconductor.", "Spin–orbit coupling takes the ground state's density of states at the Fermi level from 0.14 to 0.39 per eV per atom.", "r²SCAN+rVV10 can choose the wrong magnetic order in a metal."]}, "run_times": {"this_property": ["r²SCAN+rVV10 single point with band energies, 11 runs (32 atoms, 108 k-points, spin-polarised): from 76 s (bands at 28 k-points) to 8.4 min (bands at 160 k-points) on 16 vCPUs, summing to 56 min.", "BoltzTraP2, band interpolation and Boltzmann transport, 4 runs (32 atoms, 94 bands): from 8 s (60 irreducible k-points) to 14 s (28 irreducible k-points) on 4 vCPUs, summing to 44 s.", "Together these used 15 vCPU-hours."]}}